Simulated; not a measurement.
{"material": "AgMg(110) on Sr-ended SrHfO₃(101) (orthorhombic perovskite structure)", "family": "metal films on oxides and halides", "design": {"metal": "AgMg(110)", "substrate": "SrHfO3(101):Sr"}, "interface": "AgMg(110) on Sr-ended SrHfO₃(101) (orthorhombic perovskite structure)", "metal_structure": "caesium chloride", "model": "A clean film on a clean face, at 0 K. It is strained to a common cell with at least six of its atoms to a layer, and never to a smaller one or a multiple of that, even where the two lattices match, so it usually meets the face at many different sites. The work of adhesion is the work to part them, or twice the metal's surface energy if that is less. The contact angle follows from it by the Young–Dupré equation.", "method": "r²SCAN+rVV10 with PAW at 450 eV, in the DFT code. The learned potential PET-MAD searched for the face's reconstruction and the film's placing, and DFT relaxed the lowest that it found, with the ceramic's lower half held and the film's outer layers rigid. There is no dipole correction. Each material's crystal and surface energy, and an insulator's band edges, were calculated once beforehand, and aren't among this design's timed runs.", "check_against_measurements": {"summary": "The work of adhesion was compared with published wetting, mostly read at second hand (Harding 1970, Ogino 1973, Li 1992, Gladkikh 2015, and others). Nearly all is of liquid drops, whose works were divided by 0.78, the median ratio of the liquids' measured tensions to the calculated surface energies. On 46 pairs, changes were 0.73 J/m² off, against 0.84 for predicting none, but changes of substrate alone were no better than predicting none, and Fe, Co and Ni on silica came out about 1 J/m² too low. So the least change is supported only for a change of metal. A single contact angle, fitted to all pairs, does better, at 0.60. Pairs that reacted in the laboratory were left out, though some are allowed here, such as Ti on MgO. The angle was not scored, and the height and the barrier are unchecked. Three pairs that were found later, on Y₂O₃ and BaTiO₃, were missed by 0.4 to 0.6 J/m², and leave those figures nearly as they are. Only 16 of the listed crystals were compared, so the rest are unchecked, as are films of Sb, Bi and compounds.", "properties": {"work of adhesion": {"bar": "missed, with an error in a change of 0.73 J/m² where at most 0.45 was allowed, and 73% of signs right where 80% were needed", "least_change_taken_as_resolved": "0.8 J/m²"}}, "failed": {"a work of adhesion's change between two substrates": "an error in a change of 0.68 J/m², against a bar of 0.45 and 0.60 for predicting no change"}}, "warnings": ["This face's ending names its highest atoms, or an ionic crystal's highest cation, which needn't make up its whole outer plane.", "The film is perfectly ordered, and none of its elements is let gather at a face. Its contact angle is only formal."], "caution": "Some of these results are doubtful; see the notes after them.", "work_of_adhesion_J_per_m2": 0.82, "work_to_part_J_per_m2": 0.82, "work_to_part_before_sides_relax_J_per_m2": 1.23, "work_to_part_by_PET_MAD_J_per_m2": 0.65, "given_back_as_sides_relax_J_per_m2": {"film": 0.29, "ceramic": 0.11}, "contact_angle_degrees": 104, "metal_surface_energy_J_per_m2": 1.09, "ceramic_surface_energy_mean_of_both_faces_J_per_m2": 1.5, "first_layer_above_highest_ceramic_atom_angstrom": 2.79, "first_layer_to_nearest_ceramic_atom": {"Ag–O": {"least_angstrom": 3.18, "mean_angstrom": 3.7, "film_atoms": 9, "film_atoms_near_the_least": 4, "near_means_within_angstrom": 0.35}, "Ag–Hf": {"least_angstrom": 5.05, "mean_angstrom": 5.49, "film_atoms": 9, "film_atoms_near_the_least": 3, "near_means_within_angstrom": 0.35}, "Ag–Sr": {"least_angstrom": 3.47, "mean_angstrom": 3.64, "film_atoms": 9, "film_atoms_near_the_least": 7, "near_means_within_angstrom": 0.35}, "Mg–O": {"least_angstrom": 1.96, "mean_angstrom": 3.05, "film_atoms": 9, "film_atoms_near_the_least": 4, "near_means_within_angstrom": 0.35}, "Mg–Hf": {"least_angstrom": 4.07, "mean_angstrom": 4.95, "film_atoms": 9, "film_atoms_near_the_least": 4, "near_means_within_angstrom": 0.35}, "Mg–Sr": {"least_angstrom": 3.28, "mean_angstrom": 3.46, "film_atoms": 9, "film_atoms_near_the_least": 8, "near_means_within_angstrom": 0.35}}, "in_the_top_angstrom_of_a_cell_of_the_bare_face": "4 O and 4 Sr", "area_angstrom2": 132.8, "film_principal_strains": [0.0107, -0.0451], "angle_as_laid_between_film_shortest_in_plane_bond_and_face_shortest_repeat_degrees": 0.0, "k_mesh": [3, 2, 1], "electron_barrier_with_HSE06_edges_eV": 2.69, "ceramic_HSE06_gap_on_its_mesh_eV": 5.88, "barrier_range_over_the_middle_atoms_eV": 0.4, "barrier_definition": "The bulk's HSE06 conduction edge, lined up on the electrostatic potential at the slab's middle atoms, less the slab's r²SCAN+rVV10 Fermi level. The range is the span of those atoms' line-ups. That span is between single sites of a thin, relaxed slab, and isn't the mean's error. In 173 test designs the innermost atoms alone moved the mean by at most about 0.25 eV.", "bulk_HSE06_and_r2SCAN_edges_seconds_on_16_CPUs": 79, "crystals": ["SrHfO₃ is indexed in Pnma, with a = 5.781 Å, b = 8.139 Å, c = 5.754 Å, as DFT relaxed it. It started from the Materials Project's entry mp-3378, which PET-MAD relaxed first.", "AgMg is indexed in Pm-3m, with a = 3.288 Å, as DFT relaxed it. It started from the Crystallography Open Database's entry 1509456, which PET-MAD relaxed first."], "structure_relaxed_by_PET_MAD": {"cell_angstrom": [[0.0, 8.139, 0.0], [-16.313, 0.0, 0.0], [0.0, 0.0, 31.722]], "elements": ["O", "O", "O", "O", "O", "O", "O", "O", "Hf", "Hf", "Hf", "Hf", "Hf", "Hf", "Hf", "Hf", "O", "O", "O", "O", "O", "O", "O", "O", "Sr", "Sr", "Sr", "Sr", "O", "O", "O", "O", "O", "O", "O", "O", "Sr", "Sr", "Sr", "Sr", "O", "O", "O", "O", "O", "O", "O", "O", "Hf", "Hf", "Hf", "Hf", "Hf", "Hf", "Hf", "Hf", "O", "O", "O", "O", "O", "O", "O", "O", "Sr", "Sr", "Sr", "Sr", "O", "O", "O", "O", "O", "O", "O", "O", "Sr", "Sr", "Sr", "Sr", "O", "O", "O", "O", "O", "O", "O", "O", "Hf", "Hf", "Hf", "Hf", "Hf", "Hf", "Hf", "Hf", "O", "O", "O", "O", "O", "O", "O", "O", "Sr", "Sr", "Sr", "Sr", "O", "O", "O", "O", "O", "O", "O", "O", "Sr", "Sr", "Sr", "Sr", "Mg", "Mg", "Mg", "Mg", "Mg", "Mg", "Mg", "Mg", "Mg", "Ag", "Ag", "Ag", "Ag", "Ag", "Ag", "Ag", "Ag", "Ag", "Mg", "Mg", "Mg", "Mg", "Mg", "Mg", "Mg", "Mg", "Mg", "Ag", "Ag", "Ag", "Ag", "Ag", "Ag", "Ag", "Ag", "Ag", "Mg", "Mg", "Mg", "Mg", "Mg", "Mg", "Mg", "Mg", "Mg", "Ag", "Ag", "Ag", "Ag", "Ag", "Ag", "Ag", "Ag", "Ag", "Mg", "Mg", "Mg", "Mg", "Mg", "Mg", "Mg", "Mg", "Mg", "Ag", "Ag", "Ag", "Ag", "Ag", "Ag", "Ag", "Ag", "Ag"], "positions_angstrom": [[-6.122, 2.038, 5.5], [-14.279, 2.038, 5.5], [-4.033, 4.129, 5.71], [-12.189, 4.129, 5.71], [-4.033, 8.087, 5.711], [-12.189, 8.087, 5.711], [-1.865, 6.107, 5.634], [-10.022, 6.107, 5.634], [-6.05, 0.064, 5.914], [-14.206, 0.064, 5.914], [-2.015, 8.111, 5.94], [-10.172, 8.111, 5.94], [-2.015, 4.103, 5.939], [-10.172, 4.103, 5.939], [-6.05, 4.012, 5.914], [-14.206, 4.012, 5.914], [-2.011, 2.037, 6.118], [-10.167, 2.037, 6.118], [-8.111, 0.047, 6.132], [-16.268, 0.047, 6.132], [-8.111, 4.029, 6.132], [-16.268, 4.029, 6.132], [-6.13, 6.108, 6.062], [-14.287, 6.108, 6.062], [-4.105, 6.106, 7.646], [-12.262, 6.106, 7.646], [-16.299, 6.106, 7.68], [-8.143, 6.106, 7.68], [-5.843, 3.756, 7.849], [-13.999, 3.756, 7.849], [-5.844, 0.319, 7.849], [-14.0, 0.319, 7.849], [-2.254, 7.852, 7.866], [-10.41, 7.852, 7.866], [-2.255, 4.36, 7.866], [-10.411, 4.36, 7.866], [-8.049, 2.038, 7.774], [-16.205, 2.038, 7.774], [-3.907, 2.037, 7.86], [-12.064, 2.037, 7.86], [-1.764, 2.035, 9.518], [-9.921, 2.035, 9.518], [-8.105, 4.385, 9.659], [-16.262, 4.385, 9.659], [-8.106, 7.824, 9.66], [-16.262, 7.824, 9.66], [-5.722, 6.105, 9.631], [-13.878, 6.105, 9.631], [-1.977, 0.008, 9.923], [-10.134, 0.008, 9.923], [-6.075, 0.005, 9.916], [-14.231, 0.005, 9.916], [-6.074, 4.066, 9.916], [-14.231, 4.066, 9.916], [-1.978, 4.063, 9.923], [-10.134, 4.063, 9.923], [-6.416, 2.035, 10.115], [-14.573, 2.035, 10.115], [-4.029, 0.302, 10.154], [-12.185, 0.302, 10.154], [-4.029, 3.768, 10.154], [-12.185, 3.768, 10.154], [-2.215, 6.104, 10.237], [-10.372, 6.104, 10.237], [-0.025, 6.08, 11.816], [-8.145, 6.103, 11.791], [-4.124, 6.128, 11.846], [-12.313, 6.094, 11.822], [-1.704, 3.76, 11.933], [-9.923, 3.787, 11.973], [-1.851, 0.275, 11.989], [-9.898, 0.384, 11.918], [-6.19, 7.85, 11.992], [-14.433, 7.769, 11.915], [-6.32, 4.339, 11.935], [-14.432, 4.351, 11.975], [-3.915, 2.053, 11.991], [-12.053, 2.03, 11.97], [-8.024, 2.074, 12.06], [-16.191, 2.032, 12.032], [-5.76, 2.013, 13.775], [-13.909, 2.03, 13.656], [-4.007, 4.414, 13.659], [-12.169, 4.44, 13.866], [-4.002, 7.816, 14.17], [-12.164, 7.831, 13.697], [-1.593, 6.119, 13.824], [-9.738, 6.135, 13.708], [-6.063, 8.115, 14.062], [-14.222, 8.105, 13.982], [-6.039, 4.085, 14.034], [-14.204, 4.04, 14.04], [-1.938, -0.003, 14.074], [-10.148, 0.014, 13.972], [-2.011, 4.035, 14.026], [-10.145, 4.126, 14.035], [-2.379, 2.021, 14.218], [-10.421, 2.086, 14.257], [-8.093, 0.34, 14.139], [-16.224, 0.405, 14.025], [-8.089, 3.781, 14.23], [-16.244, 3.738, 14.247], [-6.318, 6.112, 14.32], [-14.477, 6.071, 14.386], [-4.076, 5.909, 15.965], [-12.294, 6.254, 15.869], [-0.159, 5.88, 15.933], [-8.281, 6.23, 15.841], [-5.664, 3.855, 15.98], [-14.04, 3.628, 16.121], [-6.206, 0.238, 16.196], [-13.948, 0.265, 15.954], [-1.641, 8.028, 16.18], [-10.349, 7.9, 15.965], [-2.208, 4.366, 15.982], [-10.231, 4.547, 16.105], [-8.054, 2.053, 15.935], [-16.071, 1.9, 15.96], [-4.15, 1.988, 16.004], [-12.147, 1.863, 15.976], [-10.312, 12.873, 18.05], [-12.191, 8.206, 19.235], [-15.66, 13.989, 19.326], [-14.009, 11.683, 18.07], [-17.828, 8.185, 18.144], [-21.288, 13.624, 19.336], [-19.35, 10.988, 19.274], [-22.807, 8.129, 18.142], [-8.64, 10.551, 19.328], [-9.393, 7.766, 18.805], [-11.568, 10.866, 19.351], [-15.02, 8.705, 19.093], [-12.736, 13.686, 19.344], [-16.558, 11.118, 19.204], [-20.315, 8.241, 19.295], [-18.466, 13.749, 19.239], [-22.172, 10.819, 19.22], [-24.071, 13.554, 19.155], [-8.56, 6.909, 21.41], [-10.386, 9.525, 21.548], [-13.982, 6.956, 21.54], [-12.184, 12.293, 21.654], [-15.821, 9.645, 21.546], [-19.443, 6.867, 21.564], [-17.594, 12.339, 21.547], [-21.241, 9.597, 21.556], [-23.104, 12.291, 21.526], [-11.248, 6.808, 21.536], [-13.13, 9.657, 21.506], [-16.74, 6.974, 21.584], [-14.855, 12.326, 21.447], [-18.503, 9.545, 21.502], [-22.185, 6.937, 21.524], [-20.343, 12.292, 21.593], [-23.939, 9.552, 21.655], [-9.53, 12.353, 21.301], [-10.377, 13.666, 23.897], [-12.19, 8.24, 23.897], [-15.815, 13.666, 23.897], [-14.002, 10.953, 23.897], [-17.627, 8.24, 23.897], [-21.252, 13.666, 23.897], [-19.44, 10.953, 23.897], [-23.065, 8.24, 23.897], [-8.565, 10.953, 23.897], [-9.471, 8.24, 23.897], [-11.283, 10.953, 23.897], [-14.908, 8.24, 23.897], [-13.096, 13.666, 23.897], [-16.721, 10.953, 23.897], [-20.346, 8.24, 23.897], [-18.533, 13.666, 23.897], [-22.158, 10.953, 23.897], [-23.971, 13.666, 23.897], [-8.565, 6.883, 26.222], [-10.377, 9.596, 26.222], [-14.002, 6.883, 26.222], [-12.19, 12.309, 26.222], [-15.815, 9.596, 26.222], [-19.44, 6.883, 26.222], [-17.627, 12.309, 26.222], [-21.252, 9.596, 26.222], [-23.065, 12.309, 26.222], [-11.283, 6.883, 26.222], [-13.096, 9.596, 26.222], [-16.721, 6.883, 26.222], [-14.908, 12.309, 26.222], [-18.534, 9.596, 26.222], [-22.158, 6.883, 26.222], [-20.346, 12.309, 26.222], [-23.971, 9.596, 26.222], [-9.471, 12.309, 26.222]]}, "structure_relaxed_by_DFT": {"cell_angstrom": [[0.0, 8.139, 0.0], [-16.313, 0.0, 0.0], [0.0, 0.0, 31.722]], "elements": ["O", "O", "O", "O", "O", "O", "O", "O", "Hf", "Hf", "Hf", "Hf", "Hf", "Hf", "Hf", "Hf", "O", "O", "O", "O", "O", "O", "O", "O", "Sr", "Sr", "Sr", "Sr", "O", "O", "O", "O", "O", "O", "O", "O", "Sr", "Sr", "Sr", "Sr", "O", "O", "O", "O", "O", "O", "O", "O", "Hf", "Hf", "Hf", "Hf", "Hf", "Hf", "Hf", "Hf", "O", "O", "O", "O", "O", "O", "O", "O", "Sr", "Sr", "Sr", "Sr", "O", "O", "O", "O", "O", "O", "O", "O", "Sr", "Sr", "Sr", "Sr", "O", "O", "O", "O", "O", "O", "O", "O", "Hf", "Hf", "Hf", "Hf", "Hf", "Hf", "Hf", "Hf", "O", "O", "O", "O", "O", "O", "O", "O", "Sr", "Sr", "Sr", "Sr", "O", "O", "O", "O", "O", "O", "O", "O", "Sr", "Sr", "Sr", "Sr", "Mg", "Mg", "Mg", "Mg", "Mg", "Mg", "Mg", "Mg", "Mg", "Ag", "Ag", "Ag", "Ag", "Ag", "Ag", "Ag", "Ag", "Ag", "Mg", "Mg", "Mg", "Mg", "Mg", "Mg", "Mg", "Mg", "Mg", "Ag", "Ag", "Ag", "Ag", "Ag", "Ag", "Ag", "Ag", "Ag", "Mg", "Mg", "Mg", "Mg", "Mg", "Mg", "Mg", "Mg", "Mg", "Ag", "Ag", "Ag", "Ag", "Ag", "Ag", "Ag", "Ag", "Ag", "Mg", "Mg", "Mg", "Mg", "Mg", "Mg", "Mg", "Mg", "Mg", "Ag", "Ag", "Ag", "Ag", "Ag", "Ag", "Ag", "Ag", "Ag"], "positions_angstrom": [[-6.122, 2.038, 5.5], [-14.279, 2.038, 5.5], [-4.033, 4.129, 5.71], [-12.189, 4.129, 5.71], [-4.033, 8.087, 5.711], [-12.189, 8.087, 5.711], [-1.865, 6.107, 5.634], [-10.022, 6.107, 5.634], [-6.05, 0.064, 5.914], [-14.206, 0.064, 5.914], [-2.015, 8.111, 5.94], [-10.172, 8.111, 5.94], [-2.015, 4.103, 5.939], [-10.172, 4.103, 5.939], [-6.05, 4.012, 5.914], [-14.206, 4.012, 5.914], [-2.011, 2.037, 6.118], [-10.167, 2.037, 6.118], [-8.111, 0.047, 6.132], [-16.268, 0.047, 6.132], [-8.111, 4.029, 6.132], [-16.268, 4.029, 6.132], [-6.13, 6.108, 6.062], [-14.287, 6.108, 6.062], [-4.105, 6.106, 7.646], [-12.262, 6.106, 7.646], [-16.299, 6.106, 7.68], [-8.143, 6.106, 7.68], [-5.843, 3.756, 7.849], [-13.999, 3.756, 7.849], [-5.844, 0.319, 7.849], [-14.0, 0.319, 7.849], [-2.254, 7.852, 7.866], [-10.41, 7.852, 7.866], [-2.255, 4.36, 7.866], [-10.411, 4.36, 7.866], [-8.049, 2.038, 7.774], [-16.205, 2.038, 7.774], [-3.907, 2.037, 7.86], [-12.064, 2.037, 7.86], [-1.764, 2.035, 9.518], [-9.921, 2.035, 9.518], [-8.105, 4.385, 9.659], [-16.262, 4.385, 9.659], [-8.106, 7.824, 9.66], [-16.262, 7.824, 9.66], [-5.722, 6.105, 9.631], [-13.878, 6.105, 9.631], [-1.977, 0.008, 9.923], [-10.134, 0.008, 9.923], [-6.075, 0.005, 9.916], [-14.231, 0.005, 9.916], [-6.074, 4.066, 9.916], [-14.231, 4.066, 9.916], [-1.978, 4.063, 9.923], [-10.134, 4.063, 9.923], [-6.416, 2.035, 10.115], [-14.573, 2.035, 10.115], [-4.029, 0.302, 10.154], [-12.185, 0.302, 10.154], [-4.029, 3.768, 10.154], [-12.185, 3.768, 10.154], [-2.215, 6.104, 10.237], [-10.372, 6.104, 10.237], [-0.029, 6.082, 11.812], [-8.156, 6.107, 11.78], [-4.125, 6.134, 11.843], [-12.314, 6.09, 11.815], [-1.716, 3.756, 11.93], [-9.93, 3.793, 11.963], [-1.847, 0.276, 11.98], [-9.89, 0.38, 11.913], [-6.211, 7.852, 11.986], [-14.446, 7.769, 11.907], [-6.32, 4.351, 11.927], [-14.44, 4.35, 11.968], [-3.923, 2.05, 11.984], [-12.055, 2.033, 11.971], [-8.032, 2.074, 12.052], [-16.194, 2.029, 12.027], [-5.781, 2.018, 13.752], [-13.933, 2.027, 13.641], [-4.024, 4.414, 13.665], [-12.184, 4.435, 13.858], [-4.015, 7.808, 14.122], [-12.178, 7.838, 13.666], [-1.618, 6.111, 13.803], [-9.755, 6.14, 13.692], [-6.074, 8.12, 14.053], [-14.227, 8.105, 13.966], [-6.055, 4.092, 14.011], [-14.216, 4.037, 14.03], [-1.95, -0.006, 14.058], [-10.158, 0.022, 13.966], [-2.019, 4.031, 14.012], [-10.152, 4.134, 14.021], [-2.393, 2.016, 14.191], [-10.443, 2.09, 14.222], [-8.105, 0.337, 14.163], [-16.235, 0.385, 14.022], [-8.101, 3.783, 14.188], [-16.259, 3.735, 14.235], [-6.336, 6.114, 14.321], [-14.498, 6.068, 14.368], [-4.099, 5.907, 15.922], [-12.313, 6.248, 15.842], [-0.177, 5.889, 15.897], [-8.307, 6.264, 15.83], [-5.728, 3.824, 15.966], [-14.052, 3.61, 16.109], [-6.178, 0.259, 16.188], [-13.956, 0.263, 15.938], [-1.677, 8.015, 16.161], [-10.408, 7.89, 15.943], [-2.237, 4.347, 15.972], [-10.233, 4.56, 16.086], [-7.991, 2.104, 15.923], [-16.067, 1.889, 15.936], [-4.14, 2.016, 15.975], [-12.147, 1.866, 15.948], [-10.31, 12.892, 18.038], [-12.192, 8.208, 19.2], [-15.683, 13.942, 19.301], [-14.022, 11.658, 18.068], [-17.856, 8.174, 18.132], [-21.3, 13.633, 19.31], [-19.338, 10.985, 19.257], [-22.786, 8.161, 18.146], [-8.636, 10.622, 19.312], [-9.339, 7.81, 18.937], [-11.556, 10.878, 19.336], [-15.045, 8.634, 19.108], [-12.758, 13.679, 19.331], [-16.548, 11.062, 19.214], [-20.317, 8.244, 19.315], [-18.486, 13.751, 19.242], [-22.162, 10.841, 19.217], [-24.096, 13.55, 19.171], [-8.55, 6.867, 21.471], [-10.384, 9.506, 21.518], [-13.984, 6.953, 21.517], [-12.181, 12.295, 21.632], [-15.823, 9.643, 21.547], [-19.444, 6.868, 21.562], [-17.589, 12.335, 21.532], [-21.24, 9.611, 21.546], [-23.082, 12.296, 21.52], [-11.238, 6.801, 21.491], [-13.134, 9.66, 21.476], [-16.74, 6.973, 21.563], [-14.854, 12.317, 21.444], [-18.507, 9.545, 21.502], [-22.177, 6.948, 21.511], [-20.331, 12.298, 21.577], [-23.942, 9.543, 21.624], [-9.503, 12.303, 21.418], [-10.378, 13.666, 23.876], [-12.19, 8.24, 23.876], [-15.816, 13.666, 23.876], [-14.003, 10.953, 23.876], [-17.628, 8.24, 23.876], [-21.253, 13.666, 23.876], [-19.441, 10.953, 23.876], [-23.066, 8.24, 23.876], [-8.566, 10.953, 23.876], [-9.472, 8.24, 23.876], [-11.284, 10.953, 23.876], [-14.909, 8.24, 23.876], [-13.097, 13.666, 23.876], [-16.722, 10.953, 23.876], [-20.347, 8.24, 23.876], [-18.534, 13.666, 23.876], [-22.159, 10.953, 23.876], [-23.972, 13.666, 23.876], [-8.566, 6.884, 26.2], [-10.378, 9.597, 26.2], [-14.003, 6.884, 26.2], [-12.19, 12.31, 26.2], [-15.816, 9.597, 26.2], [-19.441, 6.884, 26.2], [-17.628, 12.31, 26.2], [-21.253, 9.597, 26.2], [-23.066, 12.31, 26.2], [-11.284, 6.884, 26.2], [-13.097, 9.597, 26.2], [-16.722, 6.884, 26.2], [-14.909, 12.31, 26.2], [-18.534, 9.597, 26.2], [-22.159, 6.884, 26.2], [-20.347, 12.31, 26.2], [-23.972, 9.597, 26.2], [-9.472, 12.31, 26.2]]}, "notes_on_the_results": {"warnings": ["The first layer has been pulled out of shape. For 1 of its 9 Mg, the nearest atom of the film's other layers is 3.70 Å away, against 2.84 Å as it was laid. Parting the film just behind that layer wasn't calculated."]}, "run_times": ["search of a film's placings with PET-MAD (192 atoms): 244 s on 16 vCPUs (Intel Xeon).", "r²SCAN+rVV10 relaxation of a slab, 5 runs (72 to 192 atoms): 35 to 1,869 s each on 16 vCPUs (AMD EPYC, Intel Xeon).", "r²SCAN+rVV10 levels of a slab (192 atoms): 530 s on 16 vCPUs (Intel Xeon)."]}